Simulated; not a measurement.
{"step": "PH3* → PH2* + H*", "face": "tetragonal MoSi₂(112)", "about": "Part of a network of reactions for the thermal atomic layer deposition of MoSi2 on itself. The slab was cut from the crystal at rev-vdW-DF2's lattice (a = 3.215, c = 7.867 Å), and is 8.3 Å thick, with its lowest 57% of atoms held and Si outermost. In rev-vdW-DF2 it had the lowest surface energy of 19 endings of 9 low-index faces that aren't polar, each in its smallest cell, at chemical potentials midway between those of the film's equilibria with its two neighbouring solids. In rev-vdW-DF2's tests of this slab with Cl, CO and an adatom, a finer k-mesh than the energies' moved an energy of adsorption by up to 0.02 eV (1.8%), a wider cell (where the site was the same) by 0.03 eV (2.3%), and more held layers by 0.09 eV (7.4%), where the percentages are of those energies' mean size. Its outer atoms shift off their symmetric places, in patterns that lie within 0.02 eV a cell of one another. The film is taken to be this form of the crystal, though it may grow in another, or be amorphous.", "method": "Plane-wave PAW DFT in our DFT code. rev-vdW-DF2 made the structures and vibrations, from starts that learned potentials proposed, and r²SCAN+rVV10, optB88-vdW and RPBE are single points on those structures. optB88-vdW is close kin to rev-vdW-DF2, so their agreement shows little, and RPBE has no dispersion, so it binds large fragments too weakly. A star marks what is adsorbed. Each fragment is alone in its cell on a clean face, where a film that grows is crowded and rough. Energies are electronic, with no zero-point energy unless they say so. The slab is Mo24Si60, with its lowest 48 atoms held, in a cell of 1.24 nm² by 25 Å, with a dipole correction. Its k-mesh is 2×2 shifted for structures and 3×3 for energies, which are extrapolated from a Gaussian smearing of 0.2 eV. Each energy had a search for lower electronic states. rev-vdW-DF2's also tested for a magnet, and the other methods have spin only where it found one. Wavenumbers are with the slab held still, so by the reduced mass the stretch of a bond to one of its atoms is too low, by up to about half where that atom is much the lighter. Reactants and products are each at their lowest found, and apart, from runs that aren't among those timed here. Free molecules and solids were relaxed in rev-vdW-DF2 too, in cells and meshes of their own, and each method has one cutoff for them and the slab. Atoms count as bonded within 1.22 times the sum of their covalent radii plus 0.1 Å, and hollows of different stacking aren't told apart.", "search": "The learned potential PET-MAD began 18 scans and 40 guesses with the bonds half made, and refined the lowest, which it also tried at 24 other places. Another learned potential climbed from 32 copies of the lowest tops. DFT tried 2 of the lowest paths, and a lower one may exist. Moves between sites and conformers are taken to be faster than the step. One calculator jumped between all these structures, which is the likely cause of any warning on its trajectory's energy.", "known_errors": ["Against 15 barriers of small molecules on Ru, Rh, Ir and NiAl, derived from measurements (three are those of functionals that match molecular beams, one of them RPBE), the mean absolute error was 0.41 eV (46% of the mean size) in rev-vdW-DF2, 0.50 (55%) in r²SCAN+rVV10, 0.35 (39%) in optB88-vdW and 0.16 (18%) in RPBE. On average rev-vdW-DF2 put the 7 from the gas 0.56 eV (77%) too low, the 5 splittings on the surface 0.29 eV (31%) too low and the 3 recombinations 0.28 eV (22%) too high. In rev-vdW-DF2, 29 differences between them of over 0.2 eV (0.87 on average) were 58% off, and 86% had the right sign. So rev-vdW-DF2 missed our pass mark (0.2 eV and 25%, with differences under 50% off and 85% right in sign). RPBE met it. Trends between faces are barely tested. No measured case had a halogen, a precursor or a large ligand, or was on Mo or a silicide.", "A random 162 steps were searched again on PET-MAD alone, about three times as hard and from another seed. In rev-vdW-DF2 its top was over 0.1 eV lower (about 14% of a typical barrier) in 24, and that much higher in 11. Only 10 of the lower ones were converged saddles that lead to the products, and those were at most 0.5 eV lower.", "As a test of the program alone, VASP made r²SCAN+rVV10 single points on the same structures for 1099 steps of smaller fragments without spin. Its barriers differed from our DFT code's by a mean 0.004 eV (0.6% of their mean size), and by at most 0.03."], "outcome": "The top is a saddle that was converged on DFT's forces, with a negative curvature along its mode. DFT relaxations from its two sides gave the structures before and after it. Those could stop at 0.05 eV/Å, so either may be a shelf and no true minimum.", "top_above_the_reactants_eV": {"rev-vdW-DF2": 0.14, "r²SCAN+rVV10": 0.26, "optB88-vdW": 0.21, "RPBE": 0.34, "range": "0.20 eV, 84% of their mean size (0.12 eV without RPBE)"}, "top_above_the_free_molecule_eV": {"rev-vdW-DF2": -0.47, "r²SCAN+rVV10": -0.49, "optB88-vdW": -0.38, "RPBE": 0.1, "range": "0.59 eV, 164% of their mean size (0.11 eV without RPBE)", "signs": "differ, but only by RPBE's"}, "reaction_energy_eV": {"rev-vdW-DF2": -0.83, "r²SCAN+rVV10": -0.87, "optB88-vdW": -0.88, "RPBE": -0.85, "range": "0.05 eV, 6% of their mean size (0.05 eV without RPBE)", "signs": "agree"}, "rates": {"about": "By transition-state theory, at kT/h over the highest in free energy of the top and the two sides, with no tunnelling, diffusion or count of equivalent paths. Where two fragments meet, a constant is per site, and is to be multiplied by both coverages. The adsorbate's atoms vibrate harmonically on a rigid slab, with imaginary modes and those under 50 cm⁻¹ raised to that, which understates the entropy of what is loosely bound.", "°C": [200, 300, 400], "forward": {"rev-vdW-DF2_zero_point_change_to_the_top_eV": -0.03, "rev-vdW-DF2_prefactor_over_the_top_at_300_°C_per_s": "1.5e+11", "log10_rate_constant_per_s": {"rev-vdW-DF2": [10.0, 10.2, 10.3], "r²SCAN+rVV10": [8.8, 9.2, 9.5], "optB88-vdW": [9.3, 9.6, 9.8], "RPBE": [7.9, 8.5, 8.8], "range": [2.1, 1.7, 1.5], "range_without_RPBE": [1.2, 1.0, 0.8]}}, "backward": {"rev-vdW-DF2_zero_point_change_to_the_top_eV": 0.02, "rev-vdW-DF2_prefactor_over_the_top_at_300_°C_per_s": "3.2e+11", "log10_rate_constant_per_s": {"rev-vdW-DF2": [1.0, 2.8, 4.1], "r²SCAN+rVV10": [-0.7, 1.4, 2.9], "optB88-vdW": [-0.3, 1.7, 3.2], "RPBE": [-1.3, 0.9, 2.4], "range": [2.3, 1.9, 1.7], "range_without_RPBE": [1.7, 1.4, 1.2]}}, "from_the_gas": {"about": "Of an ideal gas that is trapped at every collision, and then either leaves or takes this step, on 15 sites a nm².", "collisions_per_site_and_s_at_10_Pa": [14000.0, 13000.0, 12000.0], "log10_chance_per_collision": {"rev-vdW-DF2": [-0.1, -0.4, -0.8], "r²SCAN+rVV10": [-0.1, -0.3, -0.7], "optB88-vdW": [-0.5, -1.0, -1.4], "RPBE": [-5.6, -5.3, -5.0], "range": [5.5, 5.0, 4.3], "range_without_RPBE": [0.4, 0.7, 0.7]}}}, "in_rev-vdW-DF2": {"apart": {"PH3*": "P to 1 Si", "H*": "H to 1 Si", "PH2*": "P to 1 Si"}, "along_the_path": {"before": {"eV_against_the_top_on_the_structures_mesh": -0.01, "parting_P1–H2_Å": 1.48, "bonded": "P to 1 Mo and 1 Si"}, "top": {"eV_against_the_top_on_the_structures_mesh": 0.0, "parting_P1–H2_Å": 1.53, "bonded": "P to 1 Mo and 1 Si"}, "after": {"eV_against_the_top_on_the_structures_mesh": -0.91, "parting_P1–H2_Å": 3.03, "bonded": "P to 1 Mo and 1 Si; H to 1 Si"}}, "at_the_top": {"bonds_to_the_slab_Å": {"P1–Mo(s)": [2.46], "P1–Si(s)": [2.56]}, "own_bonds_Å": {"P1–H2": 1.53, "P1–H3": 1.42, "P1–H4": 1.43}, "bader_charge_e": -0.1, "bader_charges_e": {"P1": 1.11, "H2": -0.34, "H3": -0.44, "H4": -0.44}, "work_function_eV": {"clean": 4.58, "with_it": 4.34}, "d_band_centre_of_the_bonded_atoms_when_clean_eV": -0.28, "largest_move_of_a_slab_atom_Å": 0.28, "wavenumbers_cm-1": "108 187 229 370 432 585 831 971 992 1545 2303 2326", "structure_Å": "P1 0.00 0.00 1.36; H2 1.09 0.97 1.82; H3 -1.05 0.48 2.20; H4 0.46 -1.14 2.09; Mo(s) 0.03 0.18 -1.09; Si(s) -1.63 -1.55 0.15"}}, "notes": ["No barrier was sought between the gas and its adsorbed state."], "doubts": ["Some of these results are doubtful; see the notes after them."], "notes_on_the_results": {"doubts": ["On a rigid slab the saddle has no imaginary mode, so its lowest one is left out of the rates."]}, "run_times": ["a search for a fragment's poses with the learned potential PET-MAD (88 atoms): 149 s on 16 vCPUs (AMD EPYC).", "a search for a step's saddles with the learned potential PET-MAD (88 atoms): 1,150 s on 16 vCPUs (AMD EPYC).", "rev-vdW-DF2 search for a saddle and its ends in our DFT code, with the learned potential PET-MAD choosing the steps (88 atoms): 486 s on 16 vCPUs (AMD EPYC).", "rev-vdW-DF2 relaxation of a slab in our DFT code (84 atoms): 23 s on 16 vCPUs (AMD EPYC).", "rev-vdW-DF2 single point on a slab in our DFT code, with a search for lower electronic states, 3 runs (84 to 88 atoms): 16 to 301 s each on 16 vCPUs (AMD EPYC).", "r²SCAN+rVV10 single point on a slab in our DFT code, with a search for lower electronic states, 2 runs (84 to 88 atoms): 92 to 156 s each on 16 vCPUs (AMD EPYC).", "optB88-vdW single point on a slab in our DFT code, with a search for lower electronic states, 2 runs (84 to 88 atoms): 29 to 44 s each on 16 vCPUs (AMD EPYC).", "RPBE single point on a slab in our DFT code, with a search for lower electronic states, 2 runs (84 to 88 atoms): 41 to 46 s each on 16 vCPUs (AMD EPYC).", "searches for saddles and their ends with a learned potential, and not DFT (88 atoms): 16 s on one shared H100.", "rev-vdW-DF2 force constants of an adsorbate by finite differences in our DFT code (88 atoms): 338 s on 16 vCPUs (AMD EPYC)."]}